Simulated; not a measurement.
{"material": "amorphous SiO₂/largely crystalline HfO₂ with an oxide layer of 75% Sm and 25% Al", "family": "dipole layers between amorphous silica and largely crystalline hafnia", "design": {"dopant": "Sm", "codopant": "Al", "share": 25}, "added_cations_1e14_per_cm2": {"Al": 1.81, "Sm": 5.44}, "method": "Learned potentials made this structure. NEP89 quenched the two films, and PET-MAD relaxed them, and then, with every mass set to 25 u, melted the middle of the stack at 5000 K, held it at 3200 K for 4.5 ps, cooled it to 1400 K in 9 ps and then to 100 K, and relaxed it. r²SCAN in our DFT code at 500 eV (PAW, Γ point, dipole correction) then relaxed it for up to 12 steps, towards 0.12 eV/Å. Atoms tagged 0 stayed where the potentials put them, and those tagged 2 moved as one body. The undoped stacks' and crystalline oxides' values were calculated beforehand in our DFT code, with the same PAW files. A threshold shift is the vacuum step of a blank, which is the same stack with a layer of HfO₂, less this stack's. The learned potential is poor for open 4f shells, so it melted Y in place of Sm, and only the DFT relaxation tells the two apart. There Sm is trivalent, with its 4f electrons held in the core, so their levels are left out of the gap.", "check_against_measurements": "This method missed its check: for six elements, differences between mean shifts were 0.32 V off, where 0.25 was allowed and predicting no change gives 0.44. That supports a large change's direction, and not its size. The other quantities are unchecked. Measured with Al alone, in other stacks: +40 mV for each 10¹⁴/cm² (Suarez-Segovia et al., IEEE Electron Device Letters), and +0.12 V for 0.56 nm of its oxide (Zheng et al., IEEE Transactions on Electron Devices, 2022). No measured shift was compared for Sm.", "limits": "There is no silicon channel, gate metal or fixed charge, and the layer was put at the interface by hand. The potentials have no explicit long-range electrostatics. PET-MAD's energies favour large dipoles more than r²SCAN's do, so it probably exaggerates differences between layers. The slab's free faces can set its gap. The melt's height is fixed by an assumed volume for each oxide, which the added thickness mostly repeats.", "note": "This is one small glass. Its step scatters from glass to glass by 0.6 to 1.2 V, depending on the layer, so only the mean of many is a prediction. A state's shares are as our DFT code divides it among the atoms, and another division would give other shares.", "caution": "Some of these results are doubtful; see the notes after them.", "zero_of_the_shifts": "The blank only adds HfO₂ to HfO₂, which should shift nothing, yet its vacuum step lies 0.26 ± 0.05 V from that of the stack with no layer, for an unknown cause. So the zero of these shifts is unsure by about that much, and those from the blank were mostly more negative than the measured ones.", "threshold_shift_of_all_cells_V": {"mean": -0.41, "standard_error": 0.08, "cells": 128, "mean_from_the_stack_with_no_layer": -0.145}, "r2SCAN": {"vacuum_step_hafnia_less_silica_eV": -0.952, "slab_gap_eV": 4.054, "highest_filled_state_shares": {"O": 0.95, "Si": 0.0, "Hf": 0.03, "Sm": 0.01, "Al": 0.0}, "lowest_empty_state_shares": {"O": 0.42, "Si": 0.0, "Hf": 0.58, "Sm": 0.0, "Al": 0.0}, "threshold_shift_V": -0.055, "largest_force_left_eV_per_angstrom": 0.12, "dopants": {"Al": {"effective_coordination_number": 3.99, "oxygen_bond_angstrom": 1.783, "share_of_its_oxygens_on_Si": 0.14, "share_of_its_oxygens_on_Hf": 0.43}, "Sm": {"effective_coordination_number": 5.45, "oxygen_bond_angstrom": 2.325, "share_of_its_oxygens_on_Si": 0.44, "share_of_its_oxygens_on_Hf": 0.56}}, "Si_O_Si_bridges": 43, "oxygens_on_one_Si": 10, "O_O_bonds": 0}, "structure_from_the_learned_potentials": {"cell_angstrom": [10.5, 10.5, 29.0], "elements": "O Si O Si O O O O O O Si O Si O O O O Si O Si O O O Si O O Si O O O O Si Si Si O O Si O Si O O O O O O O Si Si Si O Si O Si Si O Si O O O O Si O Si Si O O O O O O Si O O Hf O O Hf Hf Hf Hf O Hf O O Hf O Hf Hf Hf Hf O Hf O O O Hf O O Hf Hf O O O O O O O O O O O Hf Hf O O O O O Hf O Hf Hf O Hf Hf O O O Hf O O O O O O O Hf O O O O O O O O O O O Sm O Sm Sm O O O O Al O O Sm Sm O Sm Al", "tags": "01110011101001001010010001100110000011100011000111010000011110111111101121121222211212222111122112211222212212121121222121121112222112111112121111111111111111111111", "positions_angstrom": [[3.092, 1.121, 7.572], [1.033, 9.297, 10.327], [5.37, 5.631, 9.799], [7.122, 8.573, 11.072], [2.183, 6.984, 5.781], [3.866, 6.94, 7.822], [1.534, 2.063, 9.683], [10.283, 8.509, 9.618], [0.41, 0.113, 11.185], [9.058, 6.115, 8.49], [5.452, 9.806, 13.204], [5.565, 9.463, 7.414], [1.804, 0.98, 8.538], [10.338, 6.166, 10.628], [3.583, 2.873, 5.758], [0.832, 9.074, 6.42], [9.491, 2.337, 10.37], [8.568, 6.41, 6.98], [2.01, 10.014, 9.271], [7.041, 9.083, 7.976], [3.903, 4.361, 8.055], [9.579, 8.584, 15.242], [1.005, 6.893, 8.093], [4.42, 4.039, 6.541], [9.868, 6.897, 6.091], [8.372, 9.167, 11.837], [6.204, 2.102, 11.937], [9.535, 0.22, 5.412], [8.294, 2.97, 8.041], [9.322, 4.815, 12.659], [5.734, 8.85, 11.883], [8.001, 0.454, 5.944], [0.483, 0.132, 6.146], [3.167, 1.306, 5.967], [6.786, 10.088, 5.206], [8.024, 4.979, 6.357], [10.427, 5.877, 12.197], [6.642, 5.188, 12.359], [6.705, 5.552, 10.73], [7.524, 7.674, 7.222], [7.779, 2.079, 5.766], [0.487, 0.898, 7.593], [6.987, 9.133, 9.553], [10.075, 6.191, 15.946], [7.997, 10.326, 7.474], [5.934, 3.531, 6.748], [3.774, 6.914, 6.177], [8.1, 2.909, 9.703], [0.462, 1.834, 10.907], [1.795, 8.173, 11.276], [7.532, 3.424, 6.69], [1.529, 5.537, 12.315], [3.947, 5.738, 8.928], [5.308, 9.598, 5.817], [4.627, 8.132, 5.466], [0.841, 7.464, 6.569], [4.285, 0.281, 5.4], [6.857, 2.052, 10.409], [6.244, 0.722, 12.794], [8.616, 0.302, 14.555], [7.816, 4.411, 13.17], [4.343, 5.45, 5.713], [10.284, 6.916, 9.209], [2.574, 6.721, 11.602], [7.734, 4.432, 10.151], [10.272, 7.158, 13.248], [1.056, 2.538, 12.191], [2.899, 6.029, 10.147], [7.397, 6.99, 10.783], [1.712, 0.873, 5.335], [0.016, 7.313, 14.878], [3.664, 6.763, 12.752], [3.733, 3.127, 21.787], [4.828, 1.019, 17.311], [7.861, 4.261, 14.77], [8.933, 8.374, 23.741], [3.337, 6.534, 19.628], [10.23, 3.122, 23.37], [2.319, 8.375, 22.269], [4.982, 3.123, 23.371], [6.454, 10.123, 21.979], [7.513, 3.129, 19.402], [7.209, 4.216, 17.662], [8.982, 6.622, 21.784], [8.974, 10.118, 19.522], [8.933, 1.376, 23.741], [10.23, 6.622, 23.369], [10.231, 10.122, 23.37], [7.567, 1.373, 22.266], [0.7, 7.223, 17.568], [2.423, 8.353, 20.107], [3.919, 3.234, 19.587], [7.675, 7.135, 17.872], [8.982, 10.122, 21.784], [3.684, 8.376, 23.745], [6.092, 5.918, 17.848], [10.066, 8.266, 19.312], [3.684, 4.88, 23.745], [2.318, 4.876, 22.27], [5.518, 9.394, 19.655], [5.079, 7.564, 19.16], [0.874, 4.873, 23.792], [3.684, 1.376, 23.744], [8.933, 4.875, 23.742], [1.205, 6.625, 21.98], [1.105, 3.726, 17.183], [8.984, 3.123, 21.783], [6.127, 8.372, 23.789], [2.976, 4.654, 15.034], [6.455, 3.122, 21.981], [0.168, 0.626, 19.689], [4.981, 10.122, 23.37], [1.906, 10.149, 19.085], [7.519, 8.58, 20.161], [6.126, 1.373, 23.792], [10.087, 5.783, 18.556], [1.204, 3.123, 21.982], [1.205, 10.125, 21.981], [7.568, 4.873, 22.266], [7.747, 1.181, 20.139], [2.317, 1.374, 22.27], [8.75, 6.781, 19.601], [3.702, 0.044, 16.131], [7.567, 8.374, 22.266], [7.754, 2.021, 14.907], [9.385, 2.974, 18.719], [6.181, 9.941, 17.937], [3.733, 10.124, 21.786], [4.981, 6.622, 23.37], [6.454, 6.623, 21.979], [3.733, 6.626, 21.785], [3.651, 2.814, 17.54], [6.32, 1.552, 16.1], [0.875, 8.373, 23.793], [7.622, 5.016, 20.152], [2.407, 1.803, 20.022], [0.823, 2.56, 18.846], [8.807, 10.153, 17.555], [2.426, 4.733, 20.129], [0.875, 1.372, 23.794], [5.617, 2.301, 19.192], [6.126, 4.872, 23.792], [3.932, 10.439, 18.956], [1.146, 10.367, 14.401], [2.663, 2.148, 14.811], [9.367, 2.313, 15.971], [3.889, 10.178, 13.39], [1.198, 9.17, 17.526], [10.458, 0.274, 16.208], [4.803, 2.851, 12.13], [9.345, 4.314, 16.803], [2.867, 3.452, 13.064], [1.418, 1.182, 17.607], [1.542, 7.502, 15.36], [4.768, 5.041, 19.155], [5.329, 6.541, 16.228], [2.548, 3.334, 16.184], [2.472, 6.543, 17.853], [7.497, 2.806, 12.826], [3.579, 6.71, 14.972], [9.847, 9.738, 13.179], [6.105, 9.15, 14.529], [7.409, 9.015, 16.233], [2.832, 0.35, 14.632]]}, "structure_after_r2SCAN": {"cell_angstrom": [10.5, 10.5, 29.0], "elements": "O Si O Si O O O O O O Si O Si O O O O Si O Si O O O Si O O Si O O O O Si Si Si O O Si O Si O O O O O O O Si Si Si O Si O Si Si O Si O O O O Si O Si Si O O O O O O Si O O Hf O O Hf Hf Hf Hf O Hf O O Hf O Hf Hf Hf Hf O Hf O O O Hf O O Hf Hf O O O O O O O O O O O Hf Hf O O O O O Hf O Hf Hf O Hf Hf O O O Hf O O O O O O O Hf O O O O O O O O O O O Sm O Sm Sm O O O O Al O O Sm Sm O Sm Al", "tags": "01110011101001001010010001100110000011100011000111010000011110111111101121121222211212222111122112211222212212121121222121121112222112111112121111111111111111111111", "positions_angstrom": [[3.092, 1.121, 7.572], [1.027, 9.302, 10.276], [5.324, 5.59, 9.809], [6.993, 8.511, 11.009], [2.183, 6.984, 5.781], [3.866, 6.94, 7.822], [1.568, 2.076, 9.672], [10.257, 8.512, 9.603], [0.39, 0.132, 11.088], [9.058, 6.115, 8.49], [5.282, 9.774, 12.998], [5.565, 9.463, 7.414], [1.804, 0.98, 8.538], [10.344, 6.135, 10.578], [3.583, 2.873, 5.758], [0.832, 9.074, 6.42], [9.514, 2.353, 10.334], [8.568, 6.41, 6.98], [2.02, 9.998, 9.23], [7.041, 9.083, 7.976], [3.903, 4.361, 8.055], [9.623, 8.529, 15.151], [1.005, 6.893, 8.093], [4.42, 4.039, 6.541], [9.868, 6.897, 6.091], [8.183, 9.069, 11.861], [6.219, 2.015, 11.793], [9.535, 0.22, 5.412], [8.294, 2.97, 8.041], [9.306, 4.765, 12.582], [5.545, 8.828, 11.67], [8.001, 0.454, 5.944], [0.483, 0.132, 6.146], [3.167, 1.306, 5.967], [6.786, 10.088, 5.206], [8.024, 4.979, 6.357], [10.411, 5.832, 12.136], [6.611, 5.166, 12.334], [6.665, 5.5, 10.708], [7.524, 7.674, 7.222], [7.779, 2.079, 5.766], [0.487, 0.898, 7.593], [6.993, 9.15, 9.534], [10.242, 6.15, 15.794], [7.997, 10.326, 7.474], [5.934, 3.531, 6.748], [3.774, 6.914, 6.177], [8.11, 2.87, 9.676], [0.475, 1.854, 10.876], [1.766, 8.176, 11.234], [7.532, 3.424, 6.69], [1.519, 5.546, 12.272], [3.947, 5.738, 8.928], [5.308, 9.598, 5.817], [4.627, 8.132, 5.466], [0.841, 7.464, 6.569], [4.285, 0.281, 5.4], [6.904, 1.926, 10.291], [6.197, 0.65, 12.675], [8.394, 0.127, 14.489], [7.798, 4.343, 13.073], [4.343, 5.45, 5.713], [10.28, 6.92, 9.191], [2.551, 6.725, 11.538], [7.68, 4.369, 10.142], [10.238, 7.133, 13.14], [1.029, 2.559, 12.169], [2.845, 6.011, 10.092], [7.322, 6.949, 10.694], [1.712, 0.873, 5.335], [0.096, 7.31, 14.747], [3.698, 6.742, 12.616], [3.751, 3.052, 21.572], [4.749, 0.918, 17.113], [7.791, 4.197, 14.659], [8.951, 8.298, 23.526], [3.398, 6.456, 19.42], [10.248, 3.047, 23.154], [2.337, 8.299, 22.053], [5.0, 3.047, 23.156], [6.472, 10.047, 21.764], [7.532, 3.044, 19.212], [7.169, 4.092, 17.494], [9.0, 6.546, 21.568], [8.986, 10.042, 19.344], [8.951, 1.3, 23.526], [10.248, 6.546, 23.154], [10.249, 10.046, 23.155], [7.585, 1.297, 22.05], [0.816, 7.196, 17.406], [2.443, 8.246, 19.902], [3.967, 3.156, 19.402], [7.854, 6.961, 17.719], [9.0, 10.046, 21.569], [3.702, 8.3, 23.53], [6.205, 5.861, 17.766], [10.137, 8.243, 19.188], [3.702, 4.804, 23.53], [2.336, 4.8, 22.054], [5.542, 9.348, 19.461], [5.142, 7.493, 18.998], [0.892, 4.797, 23.576], [3.702, 1.3, 23.529], [8.952, 4.799, 23.527], [1.223, 6.549, 21.765], [1.135, 3.664, 17.003], [9.002, 3.048, 21.568], [6.145, 8.296, 23.574], [3.139, 4.714, 14.969], [6.473, 3.047, 21.765], [0.151, 0.615, 19.49], [4.999, 10.046, 23.155], [1.909, 10.114, 18.98], [7.538, 8.505, 19.947], [6.144, 1.297, 23.577], [10.278, 5.738, 18.442], [1.222, 3.048, 21.767], [1.223, 10.049, 21.766], [7.586, 4.797, 22.051], [7.743, 1.091, 19.938], [2.335, 1.299, 22.055], [8.897, 6.707, 19.436], [3.657, -0.058, 15.901], [7.585, 8.298, 22.051], [7.668, 1.922, 14.751], [9.407, 2.905, 18.538], [6.124, 9.866, 17.713], [3.751, 10.048, 21.571], [4.999, 6.546, 23.154], [6.472, 6.547, 21.764], [3.751, 6.55, 21.57], [3.68, 2.77, 17.376], [6.207, 1.528, 15.916], [0.894, 8.298, 23.578], [7.657, 4.956, 19.929], [2.439, 1.704, 19.874], [0.867, 2.549, 18.703], [8.738, 10.026, 17.411], [2.433, 4.654, 19.896], [0.894, 1.297, 23.578], [5.63, 2.193, 19.023], [6.144, 4.796, 23.576], [3.924, 10.354, 18.776], [1.119, 10.419, 14.233], [2.707, 2.183, 14.688], [9.305, 2.231, 15.748], [3.759, 10.289, 13.109], [1.246, 9.135, 17.401], [10.455, 0.248, 16.131], [4.866, 2.838, 11.923], [9.339, 4.278, 16.613], [2.955, 3.543, 12.927], [1.514, 1.152, 17.504], [1.62, 7.576, 15.156], [4.821, 4.961, 19.012], [5.636, 6.694, 16.141], [2.615, 3.373, 16.046], [2.615, 6.526, 17.6], [7.499, 2.74, 12.686], [3.78, 6.884, 14.891], [9.797, 9.711, 13.063], [5.772, 8.963, 14.307], [7.308, 8.819, 15.988], [2.79, 0.392, 14.444]]}, "notes_on_the_results": {"known_limit": "Where our DFT code holds a lanthanide's 4f shell in the core, it uses pslibrary's PAW files with an added f projector. That projector was set by agreement with VASP, so a repeat in VASP isn't wholly independent. "}, "run_times": ["melt and quench of 2 cells with the learned potential PET-MAD, 64 runs (164 atoms): 2,030 to 4,439 s each on 4 vCPUs (AMD EPYC, Intel Xeon).", "r²SCAN relaxation in our DFT code, 128 runs (164 atoms): 111 to 1,265 s each on 16 vCPUs (AMD EPYC, Intel Xeon).", "HSE06 single point in our DFT code, 4 runs (164 atoms): 467 to 897 s each on 16 vCPUs (AMD EPYC, Intel Xeon)."]}